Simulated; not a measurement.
{"formula": "Mg6PdPt5", "space_group": "Cmmm", "property": "optical response and colour of a metal", "method": {"name": "r²SCAN", "program": "dft", "known_error": "In our tests on 21 metals, its reflectance near 633 nm missed the measured one by 4 percentage points in the median, but by 19 to 28 in copper, TiN and AuAl₂, and in an earlier test by 38 in VN."}, "notes": ["The spectrum is that of independent particles, without local fields or spin–orbit coupling. The free electrons' damping isn't calculated, but taken as 0.1 eV. The transitions between bands are smeared by 0.1 eV, and their lifetimes, which would smooth peaks and dips, are left out.", "A reflectance is a flat surface's at normal incidence, and the colour is that of its mirror reflection in daylight. They and ε are means over polarisations. The film is free-standing and has that mean ε, and the sunlight is AM1.5G. The sphere is far smaller than the wavelength, and a value for a range is a mean over photon energy.", "The lowest plasmon is taken as the first energy at which ε₁ rises through zero with an ε₂ under 2, or under 5 if that zero is sharp. The strongest peak of energy loss can lie far higher. Over 8 eV ε₁ often grazes zero, so the plasmon can be many eV wide, and another zero could have counted. Its energy hasn't been tested against measurement."], "structure": {"cell": {"a": 4.231, "b": 12.692, "c": 6.917}, "sites": [["Mg", "4k", 0, 0, 0.2504], ["Mg", "8n", 0, 0.3328, 0.2506], ["Pd", "2b", 0.5, 0, 0], ["Pt", "2c", 0.5, 0, 0.5], ["Pt", "4i", 0, 0.1666, 0], ["Pt", "4j", 0, 0.1665, 0.5]], "relaxed_in": "r²SCAN", "starting_structure": "a calculated one from the Alexandria database"}, "values": {"unscreened_plasma_energy_of_free_electrons_eV": 6.75, "least_unscreened_plasma_energy_over_polarisations_eV": 6.22, "polarisation_of_plasmon_and_onset": "along c", "lowest_plasmon_eV": 15.67, "interband_onset_eV": null, "reflectance_percent": {"450 nm": 61, "550 nm": 62, "633 nm": 67, "650 nm": 67}, "permittivity_at_633_nm": {"ε1": -11, "ε2": 16}, "interband_ε2": {"0.5 eV": 20, "0.75 eV": 21, "1 eV": 24, "1.25 eV": 23, "1.5 eV": 21, "2 eV": 15, "3 eV": 9.2, "5 eV": 4.6}, "plasmonic_quality_−ε1/ε2_at_633_nm": 0.69, "colour_CIELAB": {"L*": 83, "a*": 2, "b*": 2, "C*": 3}, "sunlight_absorbed_by_an_opaque_piece_percent": 30, "daylight_through_a_10_nm_film_percent": 28, "width_of_hyperbolic_range_eV": 0.0, "absorption_of_a_small_sphere_in_water_um2_per_um3": {"400 to 700 nm": 19, "700 to 1350 nm": 4.5}, "mean_interband_ε2_from_800_to_2500_nm": 22}, "ground_state": {"method": "r²SCAN", "program": "dft", "energy_above_hull_meV_per_atom": 1, "magnetic_order": "none"}, "notes_on_the_results": {"notes": ["The free electrons' plasma energy is 6.75 eV (6.3 along a, 6.2 along b and 7.7 along c). The plasmon is given for light polarised along c, where the crystal conducts best. That polarisation's ε₁ first rises through zero at 6.45 eV, but with an ε₂ of 2.9 that is too damped to count as a plasmon. With such a loss a zero counts only if its width is under a fifth of its energy, and this one's width is 3.68 eV. The lowest zero that is sharp, or has little loss, is the plasmon at 15.67 eV.", "Up to 8 eV, the mean ε₂ of the transitions between bands has a local peak of 24 at 1.1 eV. For light polarised along c, the ε₂ of the transitions between bands is already over 1 at 0.3 eV, the lowest energy that is looked at, so no onset is given. A clear window, in which it stays under 1 just above the plasmon, is looked for only where the plasmon lies under 5 eV.", "At 633 nm, by axis, ε is −9.0 + 17i along a, −8.9 + 17i along b and −15 + 14i along c. Depending on the polarisation, it reflects 63% along a, 63% along b and 74% along c, a contrast of 10 points by the unrounded values.", "The absorption of a small sphere of it in water has no strong, clear peak between 0.5 and 5 eV, but rises to 91 μm² per μm³ by 5 eV. The sphere's plasmon needs ε₁ near −3.5 and a small ε₂.", "From 6.46 eV to 7.57 eV, ε₁ is negative for one polarisation and positive for another. But to count as hyperbolic it has to be larger in size than ε₂ in both, and no such range is 0.05 eV wide. Within that stretch it comes nearest at 7.19 eV, where ε is −0.28 + 3.0i along a, −0.27 + 3.0i along b and 0.27 + 2.9i along c."]}, "run_times": {"this_property": ["r²SCAN single point with independent-particle optics (12 atoms, 320 k-points, 80-point k-mesh for the optics, 174 bands, k·p interpolation between the k-points): 2.3 min on 4 vCPUs (AMD EPYC)."]}}